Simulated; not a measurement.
{"formula": "NaWO3", "space_group": "Pm-3m", "property": "electron–phonon coupling and superconductivity", "method": {"name": "An attempt at harmonic phonons and their coupling to the electrons by linear response in r²SCAN, without spin–orbit coupling", "program": "dft", "known_error": "In our tests, several metals that have been made had an imaginary phonon in PBEsol, and of the 48 that didn't, three had one in r²SCAN."}, "values": {"electron_phonon_coupling_lambda": null, "superconducting_temperature_K": null}, "structure": {"cell": {"a": 3.876}, "sites": [["Na", "1a", 0, 0, 0], ["W", "1b", 0.5, 0.5, 0.5], ["O", "3c", 0, 0.5, 0.5]], "relaxed_in": "r²SCAN", "starting_structure": "a calculated one from the Materials Project"}, "ground_state": {"method": "r²SCAN", "program": "dft", "energy_above_hull_meV_per_atom": 4, "magnetic_order": "none"}, "notes_on_the_results": {"notes": ["No value is given. In r²SCAN it has an imaginary harmonic phonon, of 10.1i meV at q = (0.5, 0.5, 0) in the reciprocal axes of the cell that is given. The crystal may distort, or be held by its atoms' own motion, or the functional may be wrong. In that phonon, O has 100% of the atoms' mean square displacement. Of the mean square motion between O and its nearest neighbours (W), nearly all is across the bonds. There were 2 runs, in which the phonons' mesh, the k-points and the Fermi surface's mesh stood for supercells of the following widths. At 12, 35 and 101 Å, some phonons came out imaginary between the calculated wavevectors. At 13, 40 and 121 Å, a calculated phonon was imaginary, at 10.1i meV. Spin–orbit coupling is left out, which may matter with W."]}, "run_times": {"this_property": ["r²SCAN single point, 2 runs (5 atoms): 6 s (1,458 k-points) and 7 s (256 k-points) on 4 vCPUs (Intel Xeon).", "r²SCAN relaxation (5 atoms, 686 k-points, 3 steps): 8 s on 4 vCPUs (Intel Xeon).", "r²SCAN DFPT electron–phonon coupling with its ground state, Boltzmann resistivity and Eliashberg equations, completed despite an imaginary phonon (5 atoms, 9×9×9 k-mesh, 3×3×3 q-mesh, 26×26×26 fine k- and q-mesh): 5.8 min on 16 vCPUs (Intel Xeon).", "r²SCAN DFPT electron–phonon coupling with its ground state, Boltzmann resistivity and Eliashberg equations, stopped early after an imaginary phonon (5 atoms, 864 k-points, 32-point q-mesh): 2.0 min on 16 vCPUs (Intel Xeon).", "Together these used 2.1 vCPU-hours."]}}